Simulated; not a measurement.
{"formula": "CoRh2Ir", "space_group": "I-4m2", "property": "magnetic ground state among collinear orders", "method": {"name": "r²SCAN", "program": "dft", "known_error": "On metals of V to Ni other than oxides and halides in our tests, it told rightly whether a magnet has a net moment or is an antiferromagnet in 82 of 96, made strong magnets' net moments 14% too large on average, and gave moments to 13 of 22 that have no magnetic order. Its competing phases and elements may have used any of our builds. Put on one zero, their energies agreed within 0.13 meV per atom in nine of ten, but about one magnetic run in fifty ended in another state."}, "notes": ["The moments are spins alone, and a site's is that within a sphere whose radius is about 0.4 of its atom's shortest bond.", "A label such as Rh1 counts that element's sites, in the structure's order.", "The values with spin–orbit coupling rest on a further run, with no atom moved and the spins started along c. All the others leave it out.", "Moments that are too large can reverse the polarisation's sign, as they do in iron.", "r²SCAN puts the magnetic metals Cr, Fe and Co too low in energy beside many of their compounds, so one that has been made can seem unstable, most of all where that element is among its competing phases.", "In our tests r²SCAN made most magnetic metals' net moments too large, a few by over half. A weak moment can be several times too large, and even a large one may not be real."], "caution": "Some of these results are doubtful; see the notes after them.", "structure": {"cell": {"a": 3.792, "c": 7.413}, "sites": [["Co", "2a", 0, 0, 0], ["Rh", "2b", 0, 0, 0.5], ["Rh", "2c", 0, 0.5, 0.25], ["Ir", "2d", 0, 0.5, 0.75]], "relaxed_in": "r²SCAN", "starting_structure": "a calculated one from the Alexandria database"}, "values": {"magnetic_order": "ferromagnetic", "kind_of_order_is_decided_in_this_method": true, "net_moment_μB_per_formula_unit": 2.79, "magnetisation_T": 0.61, "site_moments_μB": {"Co": 2.17, "Rh1": 0.06, "Rh2": 0.37, "Ir": 0.32}, "spin_polarisation_at_fermi_level_percent": -27, "with_spin_orbit": {"sizes_of_spin_moments_μB": {"Co": 2.15, "Rh": {"from": 0.07, "to": 0.37}, "Ir": 0.3}, "net_spin_moment_μB_per_formula_unit": 2.76}, "without_it_on_the_same_k_points": {"sizes_of_spin_moments_μB": {"Co": 2.17, "Rh": {"from": 0.06, "to": 0.37}, "Ir": 0.32}, "net_spin_moment_μB_per_formula_unit": 2.79}, "list_of_orders": [{"order": "parallel spins", "energy_meV_per_magnetic_atom": 0}, {"order": "spins opposed in 1/4 of the Co–Co pairs at 3.79 Å, 1/4 at 4.57 Å and half at 7.41 Å", "energy_meV_per_magnetic_atom": 35}, {"order": "spins opposed in half of the Co–Co pairs at 3.79 Å, half at 4.57 Å and all at 7.41 Å", "energy_meV_per_magnetic_atom": 79}, {"order": "spins opposed in none of the Co–Co pairs at 3.79 Å, all at 4.57 Å and none at 7.41 Å", "energy_meV_per_magnetic_atom": 89}, {"order": "spins opposed in all of the Co–Co pairs at 3.79 Å, half at 4.57 Å and none at 7.41 Å", "energy_meV_per_magnetic_atom": 102}]}, "ground_state": {"method": "r²SCAN", "program": "dft", "energy_above_hull_meV_per_atom": 28}, "notes_on_the_results": {"notes": ["By their coarse meshes of k-points, the list's energies can be several meV off.", "The polarisation is averaged over about 0.1 eV, and is negative since it favours the minority spin.", "This is the lowest state found from nine collinear starts. The list's distances and energies, per Co, are from rougher runs with fewer k-points, on the structure relaxed from parallel spins. With the two compared states relaxed and with the full k-points, the best other state of short period (spins opposed in half of the pairs at 3.79 Å, half at 4.57 Å and all at 7.41 Å) lies 73 meV per Co higher. An order that turns over less often, as with two layers up and two down, or unevenly, as with one spin in four, lies closer to parallel spins, at +32 meV per Co with the full k-points, but isn't counted as the best other state. The list leaves out further states, from +111 up."]}}